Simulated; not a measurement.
{"formula": "K2AgCaCl5", "space_group": "Cmc2_1", "property": "band gap", "method": {"name": "HSE06, without phonons or spin–orbit coupling, but for the values that name the coupling", "program": "dft"}, "caution": "The crystal's structure or ground state is in some doubt; see the notes after the results.", "values": {"band_gap_eV": 4.61, "gap_type": "direct", "valence_top_at": "Γ", "conduction_bottom_at": "Γ", "least_direct_gap_eV": 4.61, "band_gap_with_spin_orbit_eV": 4.56}, "structure": {"cell": {"a": 4.129, "b": 17.732, "c": 12.926}, "sites": [["K", "4a", 0, 0.1075, 0], ["K", "4a", 0, 0.1294, 0.3807], ["Ag", "4a", 0, 0.4803, 0.2265], ["Ca", "4a", 0, 0.2079, 0.6746], ["Cl", "4a", 0, 0.0588, 0.6258], ["Cl", "4a", 0, 0.283, 0.0327], ["Cl", "4a", 0, 0.3053, 0.315], ["Cl", "4a", 0, 0.3604, 0.6863], ["Cl", "4a", 0, 0.4963, 0.915]], "relaxed_in": "r²SCAN+rVV10", "starting_structure": "a calculated one from the Alexandria database"}, "ground_state": {"method": "r²SCAN+rVV10", "program": "dft", "energy_above_hull_meV_per_atom": 11, "band_gap_eV": 3.6, "magnetic_order": "none"}, "notes_on_the_results": {"notes": ["The gap with spin–orbit coupling is HSE06's, less the 0.05 eV that the coupling takes from the gap in r²SCAN on this structure.", "The remaining notes are on the crystal's structure and ground state.", "The crystal's relaxation moved far from the starting structure."], "on_the_method": {"known_error": "In our tests on ten ionic halides to which it gave 4 to 6 eV, HSE06 was 1.1 to 2.6 eV narrower than the measured band gap."}}, "run_times": {"this_property": ["HSE06 single point with band energies (18 atoms, 20 k-points, bands at 3 k-points): 55 s on 16 vCPUs (Intel Xeon).", "r²SCAN single point (18 atoms, 24 k-points): 21 s on 4 vCPUs (Intel Xeon).", "r²SCAN single point (18 atoms, 120 k-points): 19 s on 16 vCPUs (Intel Xeon).", "r²SCAN single point with band energies (18 atoms, 24 k-points, bands at 48 k-points): 32 s on 16 vCPUs (Intel Xeon).", "r²SCAN single point with band energies (18 atoms, 24 k-points, bands at 4 k-points): 38 s on 4 vCPUs (Intel Xeon).", "r²SCAN+SOC single point with band energies (18 atoms, 24 k-points, with a search for the band edges over many further k-points): 2.4 min on 16 vCPUs (Intel Xeon).", "Together these used 70 vCPU-minutes.", "Of these, the runs added for a study of the band edges with spin–orbit coupling (methods run: r²SCAN, r²SCAN+SOC) used 56 vCPU-minutes.", "A calculation may also rest on runs that weren't added for it."]}}